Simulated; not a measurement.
{"formula": "Zn2CoF6", "space_group": "C2/c", "property": "magnetic ordering temperature, exchange couplings and magnons", "method": {"name": "r²SCAN+U (U = 2.3 eV on Co) fit to collinear orders' energies, with a classical Monte Carlo", "program": "The DFT code and UppASD 6.0.2", "known_error": "On oxides and fluorides with a U it was mostly too low, and came within a quarter of the measured ordering temperature for 7 of 9 in our first test but only 1 of 11 in a second, where it gave 0.1 to 2 times the measured one, and it was far too high for a ferromagnetic iodide."}, "notes": ["These values belong to the calculated collinear order, which may well not be the real one, and another order would have others.", "The couplings are from the energies of collinear orders, with the relaxed crystal held. 14 runs were made, in cells of up to 36 atoms. The k-meshes have 24 to 48 points.", "The magnons are from linear spin-wave theory without anisotropy.", "The Curie–Weiss temperature is much rougher than an ordering temperature, and can have the wrong sign where couplings compete.", "A coupling's neighbours are the number of such pairs that an atom of its first site has, on average.", "With the same couplings, quantum spins S would have mean-field and Curie–Weiss temperatures (S + 1)/S times as large as these classical ones.", "With a U the couplings and magnons may still be too strong. Classical spins order too low, which can hide that in the temperature.", "The remaining notes are on the crystal's structure and ground state.", "In our tests on five chlorides and bromides, the gap in r²SCAN with a U was up to 1.5 eV too narrow. We have tested no fluoride, whose gap may be several eV too narrow.", "r²SCAN+U can choose the wrong magnetic order, or give one to a crystal that really has none."], "caution": "The crystal's structure or ground state is in some doubt; see the notes after the results.", "structure": {"cell": {"a": 8.639, "b": 9.954, "c": 5.022, "beta": 106.59}, "sites": [["Zn", "8f", 0.1704, 0.0968, -0.0009], ["Co", "4e", 0, 0.4004, 0.25], ["F", "8f", 0.0989, 0.0884, 0.5885], ["F", "8f", 0.1378, 0.2813, 0.1016], ["F", "8f", 0.1478, 0.4521, 0.6359]], "relaxed_in": "r²SCAN+U (U = 2.3 eV on Co)", "starting_structure": "a calculated one from the Alexandria database"}, "values": {"neel_temperature_K": 3.9, "mean_field_temperature_K": 6.2, "curie_weiss_temperature_K": 2.6, "model_keeps_the_order": true, "magnon_bandwidth_meV": 1.7, "fastest_magnon_speed_km_per_s": 0.28, "slowest_magnon_speed_km_per_s": 0.17, "mean_spins_with_what_they_induce_μB": {"Co": 3.0}, "chief_couplings": [{"pair": "Co–Co", "distance_Å": 3.2, "neighbours": 2, "spins": "parallel", "J_meV": 0.52}, {"pair": "Co–Co", "distance_Å": 5.02, "neighbours": 2, "spins": "parallel", "J_meV": 0.04}, {"pair": "Co–Co", "distance_Å": 5.27, "neighbours": 2, "spins": "opposed", "J_meV": -0.07}, {"pair": "Co–Co", "distance_Å": 6.33, "neighbours": 2, "spins": "opposed", "J_meV": -0.16}, {"pair": "Co–Co", "distance_Å": 6.59, "neighbours": 4, "spins": "opposed", "J_meV": 0.0}]}, "ground_state": {"method": "r²SCAN+U", "program": "dft", "energy_above_hull_meV_per_atom": 84, "magnetic_order": "antiferromagnetic", "kind_of_order_is_decided_in_this_method": false}, "notes_on_the_results": {"notes": ["They are fitted to E = −Σ J e·e over pairs of unit vectors, so a positive J favours parallel spins. There are 5 couplings, out to 6.6 Å, which take in those of longer bonds. The fit misses the energies by 0.00 meV per spin, where those energies span 1.5 meV per spin.", "All of one atom's couplings add up to: Co +1.61 meV. In such a sum each counts as positive where it favours this order. In the model, parallel spins lie 0.47 meV per spin above this order, with the structure held.", "In the model this order is stable against every small turn, so no spiral, canting or other order lies lower.", "The remaining notes are on the crystal's structure and ground state.", "The magnetic order is undecided, since the lowest states are too close to rank with confidence.", "The gap depends on the order: in r²SCAN+U and on the same k-points, another state, with a net moment of 3.0 μB per formula unit, has a gap that is 0.08 eV narrower."]}, "run_times": {"this_property": ["r²SCAN+U single point, 12 runs (36 atoms, 24 k-points, spin-polarised): 10 to 25 s each on 16 vCPUs, summing to 3.4 min.", "r²SCAN+U single point, 2 runs (18 atoms, 48 k-points, spin-polarised): 17 to 27 s each on 4 vCPUs (AMD EPYC).", "UppASD, classical Heisenberg Monte Carlo temperature scan with the model's ground state and spin waves (4 spins and 24 couplings per cell, supercells of some thousands of spins): 23 s on 16 vCPUs (AMD EPYC).", "Together these used 64 vCPU-minutes."]}}